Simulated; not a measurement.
{"film": "amorphous In–Ga–Zn oxide (In:Ga:Zn = 1:4:1)", "defect": "one H in an oxygen vacancy", "method": "Plane-wave PAW DFT in VASP 6.6.1, with the potentials In_d, Ga_d_GW, Zn, O and H, at 450 eV, in a periodic amorphous cell of about 72 metal atoms, made self-consistent at the one k-point (¼, ¼, ¼). Each run begins with a rough one in PBEsol, which in a charged cell gives a BRMIX warning, as it starts from neutral atoms. Every run is a single point at a structure that r²SCAN relaxed in our DFT code, in a cell that a learned potential had quenched. A defect's structure is a minimum from a search about one site. It needn't be the lowest there, nor its charge the stable one. The cell has one defect for about 100 O, and a uniform background cancels any charge. Its O are matched to the perfect film's by the least movement, which also names any vacant site, and a distance from the defect is from the nearest of that site and its H. r²SCAN and LAK are meta-GGAs, and HSE06 is a screened hybrid. A quadrupole coupling, as NMR sees it, is C_Q = eQV_zz/h, where V_zz is the largest principal value in size of the electric field gradient at the nucleus, with the atoms at rest and no spin. η is that tensor's asymmetry, from 0 to 1, and near 1 the sign of C_Q means little. Q is 2.85783 for ²H, −25.58 for ¹⁷O, 772 for ¹¹⁵In, 107 for ⁷¹Ga and 122 for ⁶⁷Zn, in mb (Pyykkö, Mol. Phys. 116, 1328, 2018), the last good to 8%. The cores are frozen, so their polarisation is left out. The atoms described are any H, any hydroxyl's O, the nearest metal to any H on metal and, where electrons are trapped, the nearby metal or pair of metals whose spheres gain most s electrons in r²SCAN. Beside an H, those must also match the metals that hold the electrons in our DFT code. If that leaves no O or no metal, the most changed one is added, which is that within 4 Å whose 1s level the defect moves most, up or down. In, Ga and Zn count as bonded to O within 2.65, 2.35 and 2.5 Å, and to H within 2.45, 2.2 and 2.25, and H to O within 1.3.", "film's_making": "The film is modelled by 8 cubic, periodic and stoichiometric cells of 174 atoms, with no surface and no hydrogen of their own. A learned potential cooled each from a melt, at 10 K/ps from 1,900 to 700 K, at no pressure. r²SCAN relaxed the cells to zero pressure, though a cube keeps a shear stress of about 1 GPa, and aged them: it put a vacancy (neutral, and +2) or a proton at each O, or a hydride beside each metal atom, relaxed, undid that and relaxed again, and kept any form that was over 0.04 eV lower with no O–O or metal–metal bond. A wider search can still find lower ones. A sputtered or ALD film isn't made so, and its structure may differ.", "known_errors": "Against PySCF's r²SCAN with all electrons in 11 small molecules, the gradients at In, Ga and Zn were on average 10 to 12% too small with the usual potentials, and 2 to 4% with semicore ones, which free the next s and p shells. With either they were about 4% too small at O, and 3% too large at H. In four cells of amorphous InGaZnO₄, semicore potentials raised In's by 10%, Ga's by 9% and Zn's by 4%. No value here is corrected for that. In five defects' cells with the usual potentials, a cutoff of 600 eV or four k-points moved an element's in r²SCAN by under 1% on average. No larger cell was tried, and no second code has repeated a film.", "lab_check": "Against seven measured couplings of Zn, Ga and O in crystalline oxides and hydroxides, r²SCAN's median miss was 20%, which misses our bar of 15%, LAK's 20% and HSE06's 18%. r²SCAN's were 20 to 26% too small at three Ga, 43% at the one Zn, and up to 17% too large at three O. With semicore potentials, which we tried afterwards, its median miss was 18%. We found none at In or H, or in a film.", "series": "Quadrupole couplings: single H atoms in oxygen vacancies in amorphous In–Ga–Zn oxide (In:Ga:Zn = 1:4:1)", "cell": {"name": "cell 4, site 108", "atoms_with_no_defect": "In12 Ga48 Zn12 O102", "side_Å": 12.87, "film's_density_g/cm³": 5.53}, "charge": "−1", "hydrogen_is": "H on metal", "metals_about_the_vacant_site_in_the_perfect_film": "Ga2Zn", "atoms_within_4_Å_of_the_defect_or_described_below,_by_their_numbers_in_this_cell,_xyz_in_Å": "the vacant site: -0.45 -1.43 0.22; H 173: 0.00 0.00 0.00; Ga 34: -0.50 -0.98 1.42; Ga 21: -1.55 -2.70 -0.02; Zn 63: -0.88 -0.17 -1.45; O 152: 1.36 -1.35 1.79; O 80: 0.91 2.27 -0.14; O 163: -2.27 -1.51 -1.55; O 108: -1.98 0.26 1.70; Ga 55: 2.22 1.20 -0.95; O 93: 0.78 -0.16 -2.58; O 102: -1.85 1.55 -1.41; O 157: -0.64 -3.88 -1.22; Ga 39: 1.31 -3.19 1.86; O 97: -0.21 -4.07 1.59; O 160: 2.87 -0.55 -1.13; Ga 18: -0.87 2.97 -0.51; O 151: -0.64 -1.36 3.52; O 154: 0.01 1.34 3.09; O 168: -3.21 -3.51 0.32; Ga 20: 1.16 -4.28 -1.04; O 145: 2.27 -3.66 0.33; Ga 12: -1.68 1.89 2.51; Ga 27: 2.08 -1.49 -2.53; O 120: -2.98 -2.28 2.78; Ga 49: -3.49 -0.61 2.25; O 104: -1.78 3.17 1.17", "about_this_form": ["The perfect film here is a lower form of the cell, to which the search for this defect led.", "Its H is bonded as at charge +1, and metals nearby trap the two further electrons. Except in Ga-rich films with no In, such forms nearly always lie over their site's form at +1 in HSE06, even with the Fermi level at the conduction edge."], "nuclei": [{"nucleus": "²H of atom 173", "is": "an H on metal", "neighbours_(and_how_many_O_each_metal_has)": "Zn at 1.70 Å (3 O), Ga at 1.80 Å (3 O); nearest O at 2.45 and 2.62 Å", "C_Q_MHz": {"r²SCAN": 0.048, "LAK": 0.05, "HSE06": 0.05}, "η": {"r²SCAN": 0.57, "LAK": 0.57, "HSE06": 0.57}}, {"nucleus": "¹⁷O of atom 80", "is": "the most changed O within 4 Å", "neighbours_(and_how_many_O_each_metal_has)": "Ga at 1.88 Å (4 O), Ga at 1.92 Å (4 O), Ga at 1.95 Å (5 O)", "from_the_defect_Å": 2.45, "in_the_perfect_film": "Ga at 1.83 Å (4 O), Ga at 1.90 Å (5 O), Zn at 2.20 Å (5 O)", "moved_from_there_Å": 1.12, "in_the_perfect_film_in_r²SCAN": {"C_Q_MHz": -4.69, "η": 0.55}, "C_Q_MHz": {"r²SCAN": 5.91, "LAK": 5.57, "HSE06": 6.11}, "η": {"r²SCAN": 0.35, "LAK": 0.36, "HSE06": 0.36}}, {"nucleus": "⁶⁷Zn of atom 63", "is": "the nearest metal to an H on metal", "neighbours": "O at 1.93, 1.98 and 2.00 Å; H at 1.70 Å; nearest metal Ga at 2.98 Å", "from_the_defect_Å": 1.7, "in_the_perfect_film": "O at 1.99, 2.03, 2.04, 2.06 and 2.20 Å; nearest metal Ga at 2.84 Å", "moved_from_there_Å": 0.14, "in_the_perfect_film_in_r²SCAN": {"C_Q_MHz": 14.1, "η": 0.35}, "C_Q_MHz": {"r²SCAN": -13.9, "LAK": -14.0, "HSE06": -14.3}, "η": {"r²SCAN": 0.73, "LAK": 0.71, "HSE06": 0.67}}, {"nucleus": "⁷¹Ga of atom 21", "is": "a metal with a share of the trapped electrons", "neighbours": "O at 1.88, 1.92 and 2.06 Å; nearest metal Ga at 2.47 Å", "from_the_defect_Å": 1.7, "in_the_perfect_film": "O at 1.81, 1.84, 1.86 and 1.91 Å; nearest metal Zn at 2.84 Å", "moved_from_there_Å": 0.35, "s_electrons_gained_in_r²SCAN": 0.14, "in_the_perfect_film_in_r²SCAN": {"C_Q_MHz": 18.1, "η": 0.99}, "C_Q_MHz": {"r²SCAN": -30.6, "LAK": -32.5, "HSE06": -31.6}, "η": {"r²SCAN": 0.67, "LAK": 0.65, "HSE06": 0.66}}, {"nucleus": "⁷¹Ga of atom 34", "is": "a metal with a share of the trapped electrons", "neighbours": "O at 1.93, 1.95 and 2.14 Å; H at 1.80 Å; nearest metal Ga at 2.47 Å", "from_the_defect_Å": 1.28, "in_the_perfect_film": "O at 1.87, 1.89, 1.90, 1.98 and 2.12 Å; nearest metal Ga at 2.91 Å", "moved_from_there_Å": 0.67, "s_electrons_gained_in_r²SCAN": 0.09, "in_the_perfect_film_in_r²SCAN": {"C_Q_MHz": 33.2, "η": 0.43}, "C_Q_MHz": {"r²SCAN": 11.0, "LAK": 11.9, "HSE06": 11.9}, "η": {"r²SCAN": 0.57, "LAK": 0.67, "HSE06": 0.56}}], "other_atoms_within_4_Å": {"columns": "the atom (and its neighbours), its distance from the defect in Å, C_Q in MHz in the perfect film in r²SCAN, the same here in r²SCAN, LAK and HSE06, and η here in r²SCAN", "rows": ["O 152 (InGa2) 2.39 5.24 5.88 5.51 6.04 0.45", "O 163 (Ga2Zn) 2.54 4.79 5.32 4.93 5.50 0.95", "O 108 (Ga3) 2.62 4.53 5.39 5.04 5.54 0.17", "Ga 55 (4 O) 2.70 -20.2 16.0 16.2 16.3 0.98", "O 93 (Ga2Zn) 2.70 3.26 3.44 3.21 3.58 0.26", "O 102 (InGa2Zn) 2.80 -3.98 -4.40 -4.23 -4.51 0.88", "O 157 (Ga3) 2.85 6.31 6.27 5.85 6.50 0.11", "Ga 39 (4 O) 2.98 -19.2 -17.1 -17.1 -18.0 0.71", "O 97 (Ga2) 2.99 -5.22 -5.02 -4.69 -5.27 0.82", "O 160 (Ga3) 3.13 5.94 5.45 5.03 5.70 0.15", "Ga 18 (5 O) 3.14 12.9 14.3 14.2 14.7 0.62", "O 151 (Ga3) 3.31 5.96 5.90 5.58 6.07 0.30", "O 154 (Ga3, was Ga4) 3.37 1.84 5.53 5.28 5.67 0.40", "O 168 (InGa2) 3.46 4.87 5.27 4.99 5.43 0.17", "Ga 20 (4 O) 3.51 19.6 17.7 17.7 18.2 0.57", "O 145 (Ga3) 3.52 6.13 6.20 5.80 6.40 0.34", "Ga 12 (4 O, was 5 O) 3.56 -10.8 11.6 11.7 11.9 0.76", "Ga 27 (4 O) 3.60 20.0 20.0 19.9 20.8 0.89", "O 120 (Ga3) 3.71 5.18 5.20 4.96 5.35 0.44", "Ga 49 (4 O, was 5 O) 3.75 19.8 20.0 20.2 20.8 0.85", "O 104 (Ga3) 3.82 6.65 6.55 6.16 6.76 0.19"]}, "run_times": ["r²SCAN ground state, with core levels and field gradients, in VASP, 2 runs (174 atoms): 703 to 796 s each on 16 vCPUs (AMD EPYC).", "LAK ground state, with core levels and field gradients, in VASP (174 atoms): 1,114 s on 16 vCPUs (AMD EPYC).", "HSE06 ground state, with core levels and field gradients, in VASP (174 atoms): 2,363 s on 16 vCPUs (Intel Xeon)."]}